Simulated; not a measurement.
{"formula": "Ga3AlP4", "space_group": "P-43m", "property": "a dopant's or impurity's charge states, levels and formation energy", "of": {"defect": "Si on Ga's site"}, "series": ["Guests on Ga's site in Ga3AlP4 (P-43m)", "Si on Ga's site in different crystals"], "results": {"r²SCAN": {"method": {"name": "r²SCAN supercell at one k-point, searched from several starting structures in PBEsol, corrected for its size, and set against HSE06's band edges, with the energies of the states that are stable or nearly so from a larger supercell of 96 atoms", "program": "VASP 6.6.1 for the supercells and the alignment of the band edges, and our DFT code for the host's permittivities, gap in HSE06 and competing phases, with our own scripts for the search, the relaxations and the size correction", "known_error": "As it's run here, 16 levels of single donors were 0.12 eV from measured ones on average, or 39% of their mean depth. It gave no value for 4 more, which may be the harder ones. The tests of the method as it's run here weren't blind: the calculation, and our rules for which values count, were refined after results on those cases had been seen, though nothing was fitted to them. With earlier builds and no larger supercell, a blind test missed our pass mark on 20 donors, whose depths were 0.15 eV from measured ones on average (75% of the mean depth). Formation energies were checked only for 8 interstitial 3d metals in Si, and were 0.43 eV (16%) from measured ones on average, and mostly too low.", "formation_energies": "They are VASP's, all shifted by under 0.01 eV, which is our DFT code's difference from it on single points at a charge of +1, each with its own elements. That is because VASP's PAW files here are lighter."}, "values": {"host_band_gap_in_HSE06_eV": 2.29, "stable_charges": [1, 0], "transition_levels": [{"charges": "+1/0", "rests_on": "a hydrogen-like model with r²SCAN's band mass", "above_valence_band_eV": 2.25, "below_conduction_band_eV": 0.04, "kind": "shallow donor"}], "formation_energy_with_fermi_level_at_valence_band_top_eV": {"+1": -0.97, "0": 1.27, "-1": 3.74}, "formation_energy_with_fermi_level_in_mid_gap_eV": 0.17, "growth_for_these_energies": {"favours_the_defect": "most", "chemical_potentials_from_elements_at_0_K_eV": {"Si": 0.0, "Ga": -0.69}, "in_equilibrium_with": ["solid SiP from the Materials Project", "solid GaP from the Materials Project"]}}, "bader_charges": {"method": "Bader's partition of r²SCAN's density in our DFT code, on VASP's structures and spins, in units of e. They are usually much smaller than formal charges.", "by_the_cell's_charge": {"+1": {"guest": 2.07, "atom_that_it_replaces": 0.92, "nearest_neighbours": [{"element": "P", "count": 4, "mean_charge": -1.43, "in_the_perfect_crystal": -1.24}]}}}, "second_code": {"method": "Our DFT code repeated the stable states in r²SCAN as single points on VASP's structures and spins, with its own PAW files and its own energies of the elements. It then searched each for a lower electronic state, with the spin free and the atoms held. The structures, the band edges, any change in a larger supercell and any hydrogen-like estimate are taken from the first calculation, so those aren't checked.", "formation_energy_from_the_elements_in_mid_gap": {"VASP_eV": 0.86, "dft_eV": 0.86, "difference_as_percent": -0.2}, "search_by_charge": {"+1": "It found no state more than 0.05 eV lower."}}}, "HSE06": {"method": {"name": "HSE06 supercell at one k-point, with the atoms relaxed from where r²SCAN left them after a search in PBEsol, and corrected for its size, with r²SCAN's changes of energy in a larger supercell of 96 atoms", "program": "Our DFT code, after the semilocal runs in VASP 6.6.1, with our own scripts for the search, the relaxations and the size correction", "known_error": "As it's run here, 19 levels of single donors were 0.10 eV from measured ones on average, or 32% of their mean depth. It gave no value for 1 more, which may be the harder ones. The tests of the method as it's run here weren't blind: the calculation, and our rules for which values count, were refined after results on those cases had been seen, though nothing was fitted to them. With an earlier build of VASP, no larger supercell and the atoms held, a blind test missed our pass mark on 20 donors, whose depths were 0.13 eV from measured ones on average (59% of the mean depth)."}, "values": {"host_band_gap_eV": 2.29, "stable_charges": [1, 0], "transition_levels": [{"charges": "+1/0", "above_valence_band_eV": 2.08, "below_conduction_band_eV": 0.21, "doubt": "One of its states may have a widely spread carrier, so it is less sure"}]}}, "DD-RSH-CAM": {"method": {"name": "DD-RSH-CAM supercell at one k-point, with the atoms relaxed from where r²SCAN left them after a search in PBEsol, and corrected for its size, with r²SCAN's changes of energy in a larger supercell of 96 atoms", "program": "Our DFT code, after the semilocal runs in VASP 6.6.1, with our own scripts for the search, the relaxations and the size correction", "known_error": "As it's run here, 20 levels of single donors were 0.15 eV from measured ones on average, or 50% of their mean depth, and mostly too deep. The tests of the method as it's run here weren't blind: the calculation, and our rules for which values count, were refined after results on those cases had been seen, though nothing was fitted to them. With an earlier build of VASP, no larger supercell and the atoms held, a blind test missed our pass mark on 17 donors, whose depths were 0.19 eV from measured ones on average (79% of the mean depth)."}, "values": {"stable_charges": null, "transition_levels": null}}}, "agreement": "The functionals r²SCAN and HSE06 agree that this defect can turn positive (a donor level), and that it is stable at a charge of +1 and 0. A level counts here however deep it is, and needn't dope the crystal. The defect has no settled list of charges in DD-RSH-CAM. The one level that can be compared is (+1/0): r²SCAN and HSE06 put it 98% and 91% of the way up their gaps, and differ by 7% of the gap. In r²SCAN it is taken as shallow, with a hydrogen-like model's depth. Levels that aren't settled in DD-RSH-CAM are left out of this comparison, and may differ more. These results aren't independent: the hybrids start from r²SCAN's structures and spins, or from each other's, and try no other charge, and r²SCAN takes HSE06's band edges.", "formation_energy_from_the_elements_in_mid_gap": {"about": "The guest comes from its element at 0 K, and any atom that it replaces returns to its own, so no compound limits their chemical potentials. The Fermi level is in the middle of HSE06's gap, and each method has its own lowest charge there. The elements have r²SCAN's structures and magnetic orders in each method, but for weak moments and moves worth under 0.05 eV, and any change that r²SCAN found in a larger supercell is added in each. Unless it's noted otherwise, the r²SCAN and rev-vdW-DF2 values are VASP's, shifted by our DFT code's difference from it on single points in r²SCAN. The HSE06 value comes from the same code and supercells as its levels, with no dispersion forces. The rev-vdW-DF2 value comes from single points in VASP on r²SCAN's structures and spins, at each charge within 0.5 eV of the lowest in r²SCAN. HSE06's and rev-vdW-DF2's formation energies haven't been checked against measurements.", "r²SCAN": {"program": "VASP, shifted towards our DFT code", "charge": 1, "energy_eV": 0.86}, "HSE06": {"program": "our DFT code", "charge": 1, "energy_eV": 0.83, "by_charge_with_fermi_level_at_valence_band_top_eV": {"+1": -0.32, "0": 1.76}}, "rev-vdW-DF2": {"program": "VASP, shifted towards our DFT code", "charge": 1, "energy_eV": 0.73}, "agreement": {"on_the_sign": "they agree", "spread_eV": 0.13, "spread_as_percent_of_the_mean_size": 16}}, "explaining_quantities": {"about": "These are for the first supercell, and the charges that came out stable, except those whose energy is only an estimate. Each functional relaxes from the last one's structure, and stops once it's predicted to gain under 8 meV more (16 in r²SCAN, after its first step), so distances may be a few hundredths of an Å off its own minimum, or still the last one's. One k-point can split bonds that should be equal, by as much as 6% for a soft centre in a narrow gap, and so a splitting of that size doesn't show a real distortion. A guest's move off its site may be false too. Orbitals are Kohn–Sham ones at the supercell's one k-point, which misses the band edges, and count from that functional's own valence-band top with no correction for the cell's charge, so they aren't transition levels. The nearest atoms needn't all be bonded.", "host_band_edges_on_r²SCAN's_structure_with_the_mean_potentials_aligned": {"r²SCAN": {"valence_band_top_eV": 0.0, "conduction_band_bottom_eV": 1.89}, "HSE06": {"valence_band_top_eV": -0.26, "conduction_band_bottom_eV": 2.03}}, "host_static_permittivity_in_r²SCAN_principal_values": [10.9, 10.9, 10.9], "r²SCAN": {"moments_and_shares": "within VASP's atomic spheres", "nearest_atoms_of_the_replaced_atom_Å": {"P": [2.36, 2.36, 2.36, 2.36]}, "by_charge": {"+1": {"no_atom_moved_in_this_functional": true, "nearest_atoms_Å": {"P": [2.28, 2.28, 2.28, 2.28]}, "guest_off_its_site_Å": 0.01, "largest_move_of_a_host_atom_Å": 0.09, "the_cell's_moment_μB": 0, "highest_filled_orbital": {"eV": -0.69, "percent_on_the_guest": 0}, "lowest_empty_orbital": {"eV": 1.95, "percent_on_the_guest": 7}}}}, "HSE06": {"moments_and_shares": "Hirshfeld's and Voronoi's, in our DFT code", "nearest_atoms_of_the_replaced_atom_Å": {"P": [2.36, 2.36, 2.36, 2.36]}, "by_charge": {"+1": {"no_atom_moved_in_this_functional": true, "nearest_atoms_Å": {"P": [2.28, 2.28, 2.28, 2.28]}, "guest_off_its_site_Å": 0.01, "largest_move_of_a_host_atom_Å": 0.09, "the_cell's_moment_μB": 0, "highest_filled_orbital": {"eV": -0.73, "percent_on_the_guest": 0}, "lowest_empty_orbital": {"eV": 2.38, "percent_on_the_guest": 5}}, "0": {"no_atom_moved_in_this_functional": true, "nearest_atoms_Å": {"P": [2.28, 2.28, 2.29, 2.3]}, "guest_off_its_site_Å": 0.04, "largest_move_of_a_host_atom_Å": 0.09, "the_cell's_moment_μB": 1, "moment_on_the_guest_μB": 0.06, "highest_filled_orbital": {"eV": 2.07, "percent_on_the_guest": 5}, "lowest_empty_orbital": {"eV": 2.4, "percent_on_the_guest": 5}}}}, "DD-RSH-CAM": {"moments_and_shares": "Hirshfeld's and Voronoi's, in our DFT code", "nearest_atoms_of_the_replaced_atom_Å": {"P": [2.37, 2.37, 2.37, 2.37]}, "by_charge": {"+1": {"is_settled": false, "no_atom_moved_in_this_functional": true, "nearest_atoms_Å": {"P": [2.28, 2.28, 2.28, 2.28]}, "guest_off_its_site_Å": 0.01, "largest_move_of_a_host_atom_Å": 0.09, "the_cell's_moment_μB": 0, "highest_filled_orbital": {"eV": -0.71, "percent_on_the_guest": 0}, "lowest_empty_orbital": {"eV": 2.49, "percent_on_the_guest": 5}}, "0": {"is_settled": false, "nearest_atoms_Å": {"P": [2.27, 2.27, 2.29, 2.29]}, "guest_off_its_site_Å": 0.04, "largest_move_of_a_host_atom_Å": 0.1, "the_cell's_moment_μB": 1, "moment_on_the_guest_μB": 0.06, "highest_filled_orbital": {"eV": 2.02, "percent_on_the_guest": 5}, "lowest_empty_orbital": {"eV": 2.52, "percent_on_the_guest": 5}}}}}, "structure": {"host": {"relaxed_in": "r²SCAN", "relaxed_by": "our DFT code", "cell": {"a": 5.459}, "sites": [["Ga", "3c", 0, 0.5, 0.5], ["Al", "1a", 0, 0, 0], ["P", "4e", 0.25, 0.25, 0.25]], "starting_structure": "an ordered model of a disordered alloy, made by putting other elements into a structure from the Materials Project or the Crystallography Open Database and relaxing it with the learned potential PET-OMat"}, "defect_in_r²SCAN": {"supercell_vectors_Å": [[-5.459, -5.459, 5.459], [-5.459, 5.459, 5.459], [-5.459, 0.0, -10.919]], "the_16_nearest_atoms_from_the_guest_by_charge_Å": {"+1": [["P", -1.32, 1.31, -1.32], ["P", 1.32, 1.31, 1.31], ["P", -1.32, -1.31, 1.31], ["P", 1.32, -1.31, -1.32], ["Al", 0.03, -2.72, 2.72], ["Al", -0.03, -2.72, -2.72], ["Al", -0.02, 2.72, 2.72], ["Ga", 2.72, -2.72, 0.03], ["Ga", -2.72, -2.72, -0.04], ["Al", 0.02, 2.72, -2.73], ["Ga", -2.73, 2.72, 0.02], ["Ga", 2.73, 2.72, -0.03], ["Ga", 2.73, -0.03, 2.72], ["Ga", -2.73, -0.03, -2.73], ["Ga", -2.72, 0.03, 2.73], ["Ga", 2.73, 0.03, -2.74]]}}}, "notes": {"on all the methods": ["Charges from +1 to −1 were calculated, in a supercell of 48 atoms whose images lie 9.5 Å apart. There, at one mean-value k-point, away from Γ, VASP relaxed 29 defect structures with PBEsol, and then, with r²SCAN, the best at each charge that the defect held. A relaxation stops, often at its first step in the second functional, once it is predicted to gain under 4 meV more in the first or 8 meV in the second (16 after its first step), and that gain is counted. One that runs out of steps may have up to 50 meV left. The size correction (after Kumagai and Oba) uses a static permittivity of 10.9. Of the structures in PBEsol, 16 began from random distortions, at charges of +1 and −1, and twelve of these came to no usable end. Where PBEsol left other forms near the best there, the lowest few were relaxed in r²SCAN too. Last, two in PBEsol began from the best structure of a nearby charge. That stage found no clearly lower state that is counted.", "Every value leaves out spin–orbit coupling, which in r²SCAN narrows the host's gap by 0.02 eV (1%).", "The host was relaxed with its symmetry kept. On a coarser k-mesh that both codes took, VASP's gap with the supercell's PAW files differs from our DFT code's in HSE06 by +0.000 eV (+0.0%), and in DD-RSH-CAM by +0.007 eV (+0.3%).", "DD-RSH-CAM's share of exact exchange comes from the electronic permittivity in r²SCAN, and wasn't made self-consistent. Fitted to the screening in the random-phase approximation on r²SCAN's bands, its inverse range is 1.25 Å⁻¹.", "The search can still miss a lower structure. In 91 settled defects of a random sample, twelve further random starting structures at each charge that they held lowered the least energy at some Fermi level by over 0.1 eV in 11, in r²SCAN's first supercell. The median of those falls was 0.4 eV (17% of the gap), and the largest 1.9 eV. Counting unstable charges too, 27 of 424 states fell by over 0.1 eV. This record's values include no such further random structures.", "To scale any error here, 0.1 eV is 4.4% of this crystal's gap in HSE06. The tests and other runs of ours that the methods' notes cite mostly used earlier builds of the programs."], "on r²SCAN": ["Aligned by the mean electrostatic potential, HSE06's valence-band top lies 0.26 eV below r²SCAN's, and its conduction-band bottom 0.14 eV above r²SCAN's, whose gap is 1.89 eV with the supercell's settings. Unless it is said below, a deep level stays put while those edges move, so its depth changes by that edge's shift.", "With r²SCAN, VASP also relaxed the states that are stable or nearly so in a larger supercell, of 96 atoms whose images lie 13.4 Å apart, and corrected them likewise. That changed their energies by +0.01 eV at +1 and −0.06 eV at −1. The results include those changes, while the structures are the first cell's. Any other charge takes the change of the nearest one that was repeated. Counting from the valence-band top, the first cell alone gave (+1/0) shallow, about 0.04 eV from the conduction-band bottom by a hydrogen-like model.", "The level (+1/0) is shallow: no deeper state of its electron was found by a search that began in PBEsol, and a hydrogen-like model with a calculated band mass of 0.35 free-electron masses binds it by roughly 0.04 eV. No negative state was found to be stable in the gap (though the crossing (+1/−1) lies only 0.07 eV inside the conduction band).", "At a charge of +1, it has 4 P at 2.28 Å, where Ga had 4 P at 2.36 Å.", "At a charge of −1 it or the atoms near it can rearrange, but the best such structure that was found misses being stable by 0.17 eV where it comes nearest: it has 3 P at 2.28 Å and 1 Al at 2.73 Å, where Ga had 4 P at 2.36 Å (of which 1 P is now 3.45 Å away), and lies 1.2 Å off the site.", "These energies put the crystal 3 meV per atom above its competing phases of other formulas, which is within the functional's error, so it is taken as level with them, which narrows the chemical potentials' range or fixes them.", "At a charge of −1 the extra electrons spread widely from each of the search's usual starting structures that settled in PBEsol, whose conduction band lies too low. So four distorted starting structures were relaxed again at a k-point where that band lies 0.43 eV higher. The lowest structure that kept those electrons localised was relaxed in r²SCAN at the usual k-point, and kept them there too.", "With the Fermi level less than 0.97 eV above the valence-band top its energy is below zero, so it would form until it had pushed the Fermi level back.", "The chemical potentials rest on energies at 0 K in r²SCAN, by our DFT code, of the elements, the host and any competing phases, each relaxed within its symmetry and searched for lower magnetic states in small cells. Those phases were picked from lists of known and predicted crystals by earlier calculations and learned potentials' estimates, so one may have been missed. Unmeasured cells that seem to be only the host with a little of the guest weren't counted.", "The formation energy depends only on the difference between the two chemical potentials, and other pairs may give the same.", "Only the nearest neighbours are listed, so longer bonds may be left out."], "on HSE06": ["Our DFT code then relaxed the perfect cell and three of the defect's structures in HSE06, on the same lattice. The perfect cell's atoms hardly moved. The valence-band top and the gap of 2.29 eV are HSE06's by our DFT code for the crystal's own cell, whose atoms were relaxed likewise, but on a k-mesh and with its symmetry kept. That hardly changed the gap.", "A carrier is widely spread in the hybrid. Such an electron's level is less sure.", "At each structure's end our DFT code searched for a lower electronic state, with the net spin free. The atoms were held in that search, so it can miss a state that is lower only once they have moved. For the states that count it found none more than 0.03 eV lower.", "With r²SCAN, VASP also relaxed the states that are stable or nearly so in a larger supercell, of 96 atoms whose images lie 13.4 Å apart, and corrected them likewise. That changed their energies by +0.01 eV at +1 and −0.06 eV at −1. HSE06 wasn't run in that cell, and its energies at those charges are given the same changes. Any other charge takes the change of the nearest one that was repeated.", "As the Fermi level rises through the gap, the defect's charge goes from +1 to 0. (+1/0) lies 2.08 eV above the valence-band top and 0.21 eV below the conduction-band bottom. No negative state was found to be stable in the gap (though the crossing (0/−1) lies only 0.38 eV inside the conduction band).", "Counting from the valence-band top, the study from r²SCAN's energies, in the same gap, has (+1/0) shallow, about 0.04 eV from the conduction-band bottom by a hydrogen-like model.", "At a charge of +1, it has 4 P at 2.28 Å, where Ga had 4 P at 2.36 Å. At a charge of 0, with one unpaired electron, it has 4 P at 2.29 Å, where Ga had 4 P at 2.36 Å.", "At a charge of −1 it can rearrange, but the best such structure that was found misses being stable by 0.38 eV where it comes nearest: it has 3 P at 2.28 Å and 1 Al at 2.74 Å, where Ga had 4 P at 2.36 Å (of which 1 P is now 3.38 Å away), and lies 1.2 Å off the site.", "The defect's own relaxation in HSE06 gained 0.00 eV at +1, 0.00 eV at 0 and 0.02 eV at −1. At a charge of 0 a carrier has a wide orbital, which in so small a cell gains up to 0.13 eV too much by exchange with itself, so it may be bound that much less.", "The following capture's numbers are only for information, and aren't settled, since a carrier has a wide orbital, which so small a cell confines. At a charge of 0 the defect can capture a hole from the valence-band top, which frees 2.08 eV. The atoms then move, by 0.5 amu^½ Å in mass-weighted distance, and give 0.05 eV to phonons, so the emission peaks at 2.03 eV. Of that relaxation, 0.03 eV is the correction for the cell's size, mostly for the ions' polarisation beyond it. The motion and its forces are only those within the cell. They relax too little within the cell for the phonons' energy to be told from noise, but by a classical estimate the band is 0.12 eV wide at half its height at 300 K. As it came, that energy is 42 meV, for a Huang–Rhys factor of 1.2, which is only for information. The two states' parabolas cross 20.5 eV up, which is the classical barrier to capture without light. Any error in HSE06's gap passes into these energies.", "At a charge of −1 the extra electrons spread widely from each of the search's usual starting structures that settled in PBEsol, whose conduction band lies too low. So four distorted starting structures were relaxed again at a k-point where that band lies 0.43 eV higher. The lowest structure that kept those electrons localised was relaxed in r²SCAN at the usual k-point, and kept them there too.", "Only the nearest neighbours are listed, so longer bonds may be left out."], "on DD-RSH-CAM": ["Our DFT code then relaxed the perfect cell and three of the defect's structures in DD-RSH-CAM, on the same lattice. The perfect cell's atoms moved by up to 0.01 Å, which gained 0.01 eV, and the defect's structures were given the same moves beforehand. The valence-band top and the gap of 2.38 eV are DD-RSH-CAM's by our DFT code for the crystal's own cell, whose atoms were relaxed likewise, but on a k-mesh and with its symmetry kept. That widened the gap by 0.01 eV. DD-RSH-CAM's share of exact exchange falls from 100% at short range to 11% at long range, which is the inverse of the crystal's electronic permittivity, and is half way between at 0.4 Å.", "At each structure's end our DFT code searched for a lower electronic state, with the net spin free. The atoms were held in that search, so it can miss a state that is lower only once they have moved. For the states that count it found none more than 0.03 eV lower.", "With r²SCAN, VASP also relaxed the states that are stable or nearly so in a larger supercell, of 96 atoms whose images lie 13.4 Å apart, and corrected them likewise. That changed their energies by +0.01 eV at +1 and −0.06 eV at −1. DD-RSH-CAM wasn't run in that cell, and its energies at those charges are given the same changes. Any other charge takes the change of the nearest one that was repeated.", "Its levels in DD-RSH-CAM aren't settled, since at a charge of 0 a carrier has a wide orbital, which in so small a cell gains up to 0.2 eV too much by exchange with itself.", "Counting from the valence-band top, the study from r²SCAN's energies, in HSE06's gap of 2.3 eV, has (+1/0) shallow, about 0.04 eV from the conduction-band bottom by a hydrogen-like model.", "These further numbers aren't settled. By DD-RSH-CAM's own states, at +1, 0 and −1, (+1/0) lies 0.26 eV below the conduction-band bottom. The energy of so spread an electron depends on the cell. At its one k-point, the perfect crystal's lowest empty level lies 0.27 eV above the conduction-band bottom, and the electron gains up to 0.21 eV by exchange with itself."]}, "run_times": ["HSE06 single point, with a search for lower states, in our DFT code, 2 runs (48 atoms): 33 to 96 s each on 8 vCPUs (AMD EPYC).", "HSE06 relaxation, with a search for lower states, in our DFT code, 4 runs (48 atoms): 35 to 342 s each on 8 vCPUs (AMD EPYC, Intel Xeon).", "HSE06 band edges of the host in our DFT code (8 atoms): 6 s on 16 vCPUs (AMD EPYC).", "HSE06 relaxation of the host's own cell in our DFT code (8 atoms): 9 s on 8 vCPUs (AMD EPYC).", "HSE06 band edges of the host in our DFT code (8 atoms): 7 s on 8 vCPUs (AMD EPYC).", "DD-RSH-CAM single point, with a search for lower states, in our DFT code (48 atoms): 88 s on 8 vCPUs (AMD EPYC).", "DD-RSH-CAM relaxation, with a search for lower states, in our DFT code, 4 runs (48 atoms): 55 to 166 s each on 8 vCPUs (AMD EPYC).", "DD-RSH-CAM band edges of the host in our DFT code (8 atoms): 7 s on 16 vCPUs (AMD EPYC).", "DD-RSH-CAM relaxation of the host's own cell in our DFT code (8 atoms): 35 s on 8 vCPUs (Intel Xeon).", "DD-RSH-CAM band edges of the host in our DFT code (8 atoms): 15 s on 8 vCPUs (AMD EPYC).", "HSE06 single point of a reference in our DFT code, 2 runs (2 to 4 atoms): 7 to 23 s each on 8 vCPUs (AMD EPYC).", "r²SCAN single point, with a search for lower states, in our DFT code, 2 runs (48 atoms): 21 to 35 s each on 8 vCPUs (AMD EPYC, Intel Xeon).", "r²SCAN single point of a reference in our DFT code, 2 runs (2 to 4 atoms): 2 to 6 s each on 8 vCPUs (AMD EPYC)."]}